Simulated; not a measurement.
{"formula": "LaPtCl", "space_group": "R-3m", "property": "effective masses", "method": {"name": "r²SCAN+rVV10 without spin–orbit coupling or phonons, as the bare bands' conductivity masses, averaged over each edge's carriers at 300 K", "program": "The DFT code and BoltzTraP2 26.3.1"}, "notes": ["A carrier's mass is the harmonic mean over directions.", "The distance to the next band is the least at one k-point, among the states within 0.1 eV of the edge.", "Spin–orbit coupling on its heavy atoms can change the masses markedly.", "Coordinates of k are in the reciprocal axes of the conventional cell.", "The remaining notes are on the crystal's structure and ground state.", "In our tests on compounds of Rh, Ir, Pd, Pt or Au with oxygen or a halogen, the gap in r²SCAN+rVV10 was typically 30 to 50% narrower than HSE06's, which may itself be too wide."], "caution": "Some of these results are doubtful; see the notes after them.", "values": {"electron_mass_mₑ": 3.9, "electron_masses_by_direction_mₑ": {"in the ab plane": 2.7, "along c": 42}, "electron_density_of_states_mass_mₑ": 10, "effective_density_of_conduction_states_at_300_K_per_cm3": 8.5e+20, "conduction_bottom_at": "zone-boundary point k = (0, 0.5, 1)", "distance_to_the_next_conduction_band_eV": 0.12, "hole_mass_mₑ": 2.3, "hole_masses_by_direction_mₑ": {"in the ab plane": 2.0, "along c": 3.2}, "hole_density_of_states_mass_mₑ": 8.3, "effective_density_of_valence_states_at_300_K_per_cm3": 6e+20, "valence_top_at": "near k = (0.14, 0.14, 1.5)", "distance_to_the_next_valence_band_eV": 0.46}, "structure": {"cell": {"a": 4.32, "c": 29.633}, "sites": [["La", "6c", 0, 0, 0.0693], ["Pt", "6c", 0, 0, 0.3501], ["Cl", "6c", 0, 0, 0.2091]], "relaxed_in": "r²SCAN+rVV10", "starting_structure": "a calculated one from the Alexandria database"}, "ground_state": {"method": "r²SCAN+rVV10", "program": "dft", "energy_above_hull_meV_per_atom": 67, "magnetic_order": "none"}, "notes_on_the_results": {"on_the_method": {"known_error": "We have no test on bands as narrow as its electrons', whose masses depend strongly on the functional, and whose real carriers often hop as small polarons, while in our tests the holes' masses of nine semiconductors were 13% off HSE06's."}}, "run_times": {"this_property": ["r²SCAN+rVV10 single point with band energies (6 atoms, 64 k-points, bands at 48 k-points): 9 s on 4 vCPUs (Intel Xeon).", "r²SCAN+rVV10 single point with band energies, 4 runs (6 atoms, 64 k-points): from 7 s to 14 s (both of those: bands at 320 k-points) on 16 vCPUs, summing to 43 s.", "BoltzTraP2, band interpolation and Boltzmann transport (6 atoms, 5 bands, 549 irreducible k-points): 6 s on 4 vCPUs (AMD EPYC).", "Together these used 12 vCPU-minutes."]}}